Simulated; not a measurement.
{"formula": "BaCu(SeO4)2", "space_group": "P-1", "property": "electronic permittivity and Born charges", "method": {"name": "HSE06 perturbation theory, with the ions held, on the structure from r²SCAN, in its magnetic order", "program": "dft", "known_error": "In our tests of HSE06 on 15 magnetic insulators, beside four in which it gave no value or didn't finish, the electronic permittivity was typically 6% from the measured one, and no crystal's mean error was much over 10%, except in two compounds of Eu, whose values were 20 and 51% too high."}, "notes": ["The indices and the reflectance, at normal incidence, hold well below the gap and above the vibrations, and the polarisability is by Clausius and Mossotti's relation. A single permittivity is a mean over directions, and the single index and the reflectance follow from the mean electronic permittivity. The principal indices are listed lowest first, and the birefringence is their spread.", "Tensors have x along a and y in the plane of a and b, and a Born tensor is that of the atom at its site's listed position, with a row for each direction of the field. An element's sites are numbered in the structure's order.", "The structure's stability wasn't tested in HSE06.", "The remaining notes are on the crystal's structure and ground state.", "r²SCAN can choose the wrong magnetic order, or give one to a crystal that really has none."], "caution": "Some of these results are doubtful; see the notes after them.", "values": {"electronic_permittivity": 3.11, "refractive_index": 1.76, "principal_refractive_indices": [1.71, 1.773, 1.81], "birefringence": 0.1, "reflectance_below_the_gap": 0.076, "electronic_polarisability_Å3_per_formula_unit": 16.4, "electronic_permittivity_tensor": [[3.27, 0.03, -0.01], [0.03, 3.07, -0.11], [-0.01, -0.11, 3.0]], "born_charges_e": [{"site": "Ba", "mean": 2.72, "tensor": [[2.79, -0.06, -0.08], [0.08, 2.75, -0.17], [-0.1, -0.05, 2.6]]}, {"site": "Cu", "mean": 2.4, "tensor": [[2.67, 0.6, -0.06], [-0.35, 2.17, -0.17], [0.08, -0.17, 2.36]]}, {"site": "Se", "mean": 3.46, "tensor": [[3.66, -0.34, 0.04], [0.36, 3.33, -0.14], [-0.09, -0.22, 3.37]]}, {"site": "O1", "mean": -1.53, "tensor": [[-2.08, -0.24, 0.44], [-0.27, -1.17, 0.34], [0.51, 0.32, -1.35]]}, {"site": "O2", "mean": -1.51, "tensor": [[-1.69, 0.48, -0.51], [0.38, -1.49, 0.24], [-0.5, 0.29, -1.34]]}, {"site": "O3", "mean": -1.54, "tensor": [[-1.35, 0.04, 0], [-0.07, -1.35, -0.01], [0, -0.04, -1.91]]}, {"site": "O4", "mean": -1.43, "tensor": [[-1.27, -0.2, 0.1], [-0.27, -1.78, -0.27], [0.09, -0.24, -1.25]]}]}, "structure": {"cell": {"a": 4.929, "b": 5.006, "c": 8.053, "alpha": 87.89, "beta": 72.38, "gamma": 61.92}, "sites": [["Ba", "1a", 0, 0, 0], ["Cu", "1g", 0, 0.5, 0.5], ["Se", "2i", 0.4999, 0.2573, 0.7228], ["O", "2i", 0.1428, 0.75, 0.3378], ["O", "2i", 0.2247, 0.544, 0.6548], ["O", "2i", 0.3653, 0.3299, 0.9395], ["O", "2i", 0.4664, 0.0739, 0.3236]], "relaxed_in": "r²SCAN", "starting_structure": "a calculated one from the Alexandria database"}, "ground_state": {"method": "r²SCAN", "program": "dft", "energy_above_hull_meV_per_atom": 39, "magnetic_order": "antiferromagnetic", "kind_of_order_is_decided_in_this_method": false}, "notes_on_the_results": {"notes": ["Where the gap without exact exchange is narrow or closed, as it is here, HSE06's electronic permittivity can be far off.", "The remaining notes are on the crystal's structure and ground state.", "The crystal's relaxation began in space group R-3 with 12 atoms in the primitive cell, and didn't keep that symmetry.", "The magnetic order is undecided, since the lowest states are too close to rank with confidence.", "The gap depends on the order: in r²SCAN and on the same k-points, another state, with a net moment of 1.0 μB per formula unit, has a gap that is 0.13 eV narrower.", "Without a U, the gap in r²SCAN of a compound with moments on an open d shell can be several times too narrow."]}, "run_times": {"this_property": ["HSE06 single point (24 atoms, 30 k-points, spin-polarised): 1.9 min on 16 vCPUs (Intel Xeon).", "HSE06 DFPT permittivity and Born charges with their ground state (24 atoms, 30 k-points, further k-points of its own for the field's response, spin-polarised): 12 min on 32 vCPUs (Intel Xeon).", "Together these used 6.7 vCPU-hours."]}}